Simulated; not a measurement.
{"formula": "CdCO3", "space_group": "R-3c", "property": "the thermal expansion, the Grüneisen parameter, and the volume and bulk modulus when warm", "method": {"name": "quasi-harmonic phonons, starting from the crystal as relaxed in r²SCAN", "program": "The DFT code; the learned potential PET-OMAD; the learned potential PET-MAD; the learned potential PET-OMat", "settings": {"functional": "PBEsol", "axes": false}, "run_in": "PBEsol", "by_quantity": ["bulk modulus: PBEsol, Reuss's bound at 300 K, on the crystal relaxed again in that", "Grüneisen parameter: PBEsol, quasi-harmonic to first order, at 300 K, on the crystal relaxed again in that", "heat capacity: PBEsol, quasi-harmonic to first order, at constant pressure, with the electrons' part, if any, at 300 K, on the crystal relaxed again in that", "linear thermal expansion: PBEsol, quasi-harmonic to first order, at 300 K, on the crystal relaxed again in that; a mean over directions", "mean linear thermal expansion: PBEsol, quasi-harmonic to first order, on the crystal relaxed again in that; a mean over directions"], "in_general": "Phonons at a few wavevectors are calculated with the crystal pulled and pushed, after relaxing it in the chosen functional. Grüneisen's relation gives the expansion, at the volume of 0 K. Further anharmonicity and magnetic disorder are left out. For 50 simple crystals at 300 K, PBEsol and r²SCAN were typically 5–10% off measurement, and one time in ten a quarter off (Adachi, 2009; Corruccini and Gniewek, 1961; others). The DFT code gives the forces and stresses. Our own scripts take the compliance and the phonons by finite differences, and sum over the modes. Learned potentials, on structures that they relaxed, usually guide the choice of wavevectors and swelling.", "caveats": ["Learned potentials only chose its wavevectors and screened its stability.", "This first-order formula was chosen here over the full quasi-harmonic one because it matched measured expansions better, and this crystal may have been among those compared."]}, "caution": "Some of these results are doubtful; see the notes after them.", "values": {"mean_linear_thermal_expansion_at_300_K_by_PBEsol_in_10⁻⁶/K": 9.0, "mean_linear_thermal_expansion_from_300_to_1000_K_by_PBEsol_in_10⁻⁶/K": 10.3, "mean_Grüneisen_parameter_at_300_K_by_PBEsol": 1.07, "thermal_pressure_coefficient_at_300_K_by_PBEsol_in_MPa/K": 2.52, "Reuss_bulk_modulus_at_300_K_by_PBEsol_in_GPa": "91.0 (and 95.8 at 0 K without vibrations)", "heat_capacity_at_constant_pressure_at_300_K_by_PBEsol_in_J/(K·mol_of_atoms)": 16.4, "volume_at_300_K_with_vibrations_by_PBEsol_in_Å³_per_atom": "11.56 (and 11.41 without them)", "mean_linear_thermal_expansion_at_300_K_in_the_full_quasi-harmonic_approximation_by_PBEsol_in_10⁻⁶/K": 9.5, "share_of_the_positive_part_of_the_expansion_at_300_K_that_modes_with_a_negative_Grüneisen_parameter_cancel_by_PBEsol_in_%": 3}, "structure": {"cell": {"a": 4.944, "c": 16.293}, "sites": [["Cd", "6b", 0, 0, 0], ["C", "6a", 0, 0, 0.25], ["O", "18e", 0.2601, 0, 0.25]], "relaxed_in": "r²SCAN", "starting_structure": "a measured one from the Crystallography Open Database"}, "notes_on_the_results": {"notes": ["Thermal expansion, quasi-harmonic to first order, in the DFT code with PBEsol, after relaxing the crystal again in that method, to 11.41 Å³ per atom. The phonons are frozen waves at 2 special wavevectors, in supercells of up to 40 atoms, with the crystal pulled and pushed by up to 0.8%. As a check, a set that samples the zone more coarsely (one special wavevector, in a supercell of 20 atoms) gives a mean coefficient of 8.3 × 10⁻⁶/K and a mean Grüneisen parameter of 0.98. Both sets were chosen by the learned potentials PET-OMAD and PET-MAD, which give 10.5 and 7.3 × 10⁻⁶/K for the mean coefficient, on structures that the potentials relaxed and DFT didn't.", "At 300 K the mean linear coefficient is 9.0 × 10⁻⁶/K. The mean coefficient is 7.8 at 200 K, 9.7 at 400 K, 10.1 at 500 K, 10.5 at 700 K, 10.8 at 1000 K and 11.0 at 1300 K, and averages 10.3 from 300 to 1000 K. The modes and the stiffness are kept as at 0 K, so a real crystal's coefficient usually rises further when hot. At 100 K these wavevectors give 4.6, which may be far off, since they stand poorly for the lowest modes.", "At 300 K the coefficient is the mean Grüneisen parameter, 1.07, times the heat capacity, 2.35 J/(K cm³), over three times the bulk modulus, 92.8 GPa by Reuss's bound, all at the volume that zero-point motion gives at 0 K. The first two multiply to the thermal pressure coefficient, by which the pressure rises at fixed volume: 2.52 MPa/K. The full quasi-harmonic approximation, which lets the crystal soften as it swells and here, as a simplification, takes each frequency as a straight line in the strain, gives 9.5 × 10⁻⁶/K, and in insulators tends to overshoot.", "The lowest third of the modes, at 117 cm⁻¹ on average and with 54% of their kinetic energy on Cd, have a Grüneisen parameter of 0.72, and add 3.0 × 10⁻⁶/K to the mean coefficient. For the middle third (351 cm⁻¹, 85% on O) those are 1.73 and 5.8, and for the highest (1082 cm⁻¹, 54% on O) 0.23 and 0.2. In the coarser set of wavevectors the parameters differ from these by up to 0.21, and the frequencies by up to 3%. Modes with a negative Grüneisen parameter cancel 3% of what the rest adds. In the coarser set that share is 6%.", "Zero-point motion changes the static crystal's volume by +0.81%, and warming to 300 K by a further +0.51%, which makes 11.56 Å³ per atom. That takes the bulk modulus from the static crystal's 95.8 GPa to 91.0. The heat capacity at 300 K is 16.3 J/(K·mol of atoms) at constant volume, and 16.4 at constant pressure.", "The calculated modes' frequencies follow, in cm⁻¹ at the volume of 0 K, with each one's Grüneisen parameter under an even pressure in brackets. At q = (0, 0, 3/4), which stands for 25.0% of the zone: 2 × 39 (2.41), 67 (1.73), 2 × 102 (1.09), 2 × 145 (1.00), 153 (1.16), 2 × 160 (1.79), 162 (−0.92), 190 (0.75), 2 × 256 (2.14), 2 × 266 (2.33), 348 (1.79), 355 (1.89), 2 × 688 (0.32), 2 × 693 (0.37), 821 (−0.06), 824 (−0.04), 1072 (0.34), 1073 (0.35), 2 × 1378 (0.40), 2 × 1380 (0.42). At q = (0, 1/2, 1/4), which stands for 75.0% of the zone: 77 (0.08), 83 (−0.02), 87 (−0.42), 94 (0.73), 113 (0.87), 117 (0.78), 140 (0.16), 150 (0.86), 158 (0.64), 177 (1.62), 191 (1.47), 216 (1.30), 251 (2.54), 276 (2.11), 279 (1.83), 301 (2.36), 318 (1.93), 321 (1.84), 681 (0.33), 683 (0.35), 687 (0.36), 689 (0.39), 819 (−0.08), 820 (−0.08), 1070 (0.33), 1071 (0.34), 1384 (0.38), 1415 (0.40), 1428 (0.37), 1481 (0.39). Here q is in the reciprocal axes of the conventional cell.", "In DFT the crystal is stable at the wavevectors that were calculated, near the volume that zero-point motion gives it, and hasn't been tested elsewhere. It is stable throughout the zone in the learned potentials PET-OMAD, PET-MAD and PET-OMat, on structures that the potentials relaxed and DFT didn't. Left out are defects, melting and other changes of phase, and any anharmonicity beyond the modes' shift with strain."], "on_the_method": {"caveats": ["The modes and the stiffness are kept as at 0 K, so a real crystal's coefficient usually rises further when hot. At 100 K these wavevectors give 4.6, which may be far off, since they stand poorly for the lowest modes."]}}, "run_times": {"this_calculation": ["PBEsol single point, 28 runs: from 2 s (10 atoms, 108 k-points) to 23 s (20 atoms, 80 k-points) on 4 vCPUs (AMD EPYC), summing to 5.7 min.", "PBEsol single point, 22 runs (40 atoms, 36 k-points): 9 to 19 s each on 16 vCPUs, summing to 4.6 min.", "PBEsol relaxation (10 atoms, 108 k-points, 4 steps): 6 s on 4 vCPUs (AMD EPYC).", "The learned potential PET-OMAD, relaxation, and quasi-harmonic phonons in supercells (10-atom unit cell): 26 s on 4 vCPUs (Intel Xeon).", "The learned potential PET-MAD, relaxation, and quasi-harmonic phonons in supercells (10-atom unit cell): 40 s on 4 vCPUs (Intel Xeon).", "The learned potential PET-OMat, relaxation, and quasi-harmonic phonons in supercells (10-atom unit cell): 27 s on 4 vCPUs (Intel Xeon).", "Together these used 1.7 vCPU-hours."]}}